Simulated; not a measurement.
{"formula": "Ba3Fe2NbO9", "space_group": "P-3m1", "property": "lattice thermal conductivity", "of": {"temperature_K": 300}, "method": {"name": "the phonons' Boltzmann equation with three-phonon, four-phonon and isotope scattering but none by electrons or spins, and wave-like tunnelling between branches, on forces from r²SCAN+U", "program": "The DFT code, phono3py 4.13 and FourPhonon 1.3, with our own scripts for the force constants", "known_error": "In our test on six metals, against the lattice's part in published calculations that have the electrons' scattering, three came within 15% and three were about 2 to 4 times too high, and four carbides and nitrides that we checked for their high values were 4 to 9 times too high."}, "notes": ["The crystal is taken as perfectly ordered, and any mixing of its elements on one kind of site, as in a solid solution, would usually lower the conductivity, and greatly if their masses differ widely.", "The conductivity is a mean over directions, for the perfect lattice as it is at 0 K, whether or not that survives to this temperature.", "The force constants were fitted to the forces in 84 randomly displaced supercells, without the long-range forces of Born charges, which need a gap.", "The forces are those of the ferromagnetic state that was calculated, at 0 K. Heat that the spins carry is left out, and so is their scattering of phonons. That scattering would lower the lattice's part, above all where the spins are disordered.", "The strongest bonds set the cubic forces' share, which says little of a loosely held atom.", "The carriers' medians are weighted by the heat that each mode carries, and that of the free path needn't be the product of the other two. These medians follow whichever modes still carry the heat, so more scattering can raise them.", "Branches are counted from the lowest at each wavevector.", "The phonons' mesh has 567 wavevectors, and a listed mode's share of the heat is that of all its equivalent wavevectors together. The modes nearest Γ also stand for the longer waves that the mesh misses, so their shares, and those of the lowest frequencies, depend on the mesh.", "Tunnelling between branches is in the conductivity, and is left out of the shares of the heat and of the medians.", "An element's sites are numbered in the order in which the structure lists them.", "The heat capacity and the diffusivity too are the vibrations' alone.", "The supercells' electrons are smeared by 0.2 eV, which weakens any anomaly that comes from the Fermi surface.", "Wavevectors q are in the reciprocal axes of the conventional cell.", "The remaining notes are on the crystal's structure and ground state.", "r²SCAN+U can choose the wrong magnetic order, or give one to a crystal that really has none."], "caution": "Some of these results are doubtful; see the notes after them.", "values": {"conductivity_W_per_m_K": 4.1, "isotopically_pure_conductivity_W_per_m_K": 4.1, "conductivity_in_100_nm_grains_W_per_m_K": 3.4, "conductivity_by_axis_within_one_100_nm_grain_W_per_m_K": {"a": 3.4, "b": 3.4, "c": 3.3}, "frequency_below_which_heat_is_carried_in_100_nm_grains_cm-1": {"50%": 89, "90%": 294}, "percent_of_heat_by_the_lowest_three_branches_in_100_nm_grains": 56, "lattice_thermal_diffusivity_mm2_per_s": 1.5, "isochoric_heat_capacity_MJ_per_m3_K": 2.67, "heat_carriers": {"median_free_path_nm": 13, "median_speed_km_per_s": 3.2, "median_lifetime_ps": 4.3, "percent_of_heat_capacity_that_carries_half_the_heat": 0.97}, "frequency_below_which_heat_is_carried_cm-1": {"50%": 75, "90%": 271}, "percent_of_heat_by_frequency_cm-1": {"0 to 50": 30, "50 to 100": 37, "100 to 150": 6, "150 to 200": 9, "200 to 250": 6, "250 to 300": 5, "300 to 350": 4, "over 350": 4}, "percent_of_heat_by_branch": {"1": 14, "2": 29, "3": 23, "4": 3, "5": 2, "6": 1, "7 to 45": 30}, "modes_that_carry_the_most_heat": [{"branch": 3, "at": "q = (1/9, 0, 0)", "equivalent_wavevectors": 6, "frequency_cm-1": 49, "speed_km_per_s": 6.4, "lifetime_ps": 13, "percent_of_heat": 6.5}, {"branch": 2, "at": "q = (1/9, 0, 0)", "equivalent_wavevectors": 6, "frequency_cm-1": 28, "speed_km_per_s": 3.7, "lifetime_ps": 24, "percent_of_heat": 4.3}, {"branch": 2, "at": "q = (0, 1/9, 1/7)", "equivalent_wavevectors": 6, "frequency_cm-1": 40, "speed_km_per_s": 3.7, "lifetime_ps": 28, "percent_of_heat": 4.1}, {"branch": 3, "at": "q = (0, 0, 1/7)", "equivalent_wavevectors": 2, "frequency_cm-1": 46, "speed_km_per_s": 6.5, "lifetime_ps": 22, "percent_of_heat": 3.9}, {"branch": 3, "at": "q = (1/9, 0, 1/7)", "equivalent_wavevectors": 6, "frequency_cm-1": 66, "speed_km_per_s": 5.9, "lifetime_ps": 9.2, "percent_of_heat": 3.5}, {"branch": 2, "at": "q = (1/9, 0, 1/7)", "equivalent_wavevectors": 6, "frequency_cm-1": 40, "speed_km_per_s": 3.9, "lifetime_ps": 20, "percent_of_heat": 3.2}, {"branch": 1, "at": "q = (0, 1/9, 1/7)", "equivalent_wavevectors": 6, "frequency_cm-1": 40, "speed_km_per_s": 3.8, "lifetime_ps": 16, "percent_of_heat": 2.5}, {"branch": 2, "at": "q = (1/9, 1/9, 0)", "equivalent_wavevectors": 6, "frequency_cm-1": 51, "speed_km_per_s": 3.5, "lifetime_ps": 16, "percent_of_heat": 1.9}], "heat_capacity_weighted_anharmonic_linewidth_percent_of_frequency": 4.8, "cubic_forces_at_classical_thermal_displacements_percent_of_harmonic": 17, "four_phonon_percent_of_heat_carrying_phonons_scattering": 7, "tunnelling_percent_of_conductivity": 22}, "structure": {"cell": {"a": 5.689, "c": 6.993}, "sites": [["Ba", "1a", 0, 0, 0], ["Ba", "2d", "1/3", "2/3", 0.3271], ["Fe", "2d", "1/3", "2/3", 0.8389], ["Nb", "1b", 0, 0, 0.5], ["O", "3e", 0.5, 0, 0], ["O", "6i", 0.1656, 0.8344, 0.665]], "relaxed_in": "r²SCAN+U (U = 2.5 eV on Fe)", "starting_structure": "a calculated one from the Alexandria database"}, "ground_state": {"method": "r²SCAN+U", "program": "dft", "energy_above_hull_meV_per_atom": 24, "magnetic_order": "ferromagnetic", "kind_of_order_is_decided_in_this_method": false}, "notes_on_the_results": {"notes": ["The conductivity is the same in every direction, to within 0.1%.", "In r²SCAN+U the crystal has no gap, or one of under 0.1 eV. Heat that electrons carry, which is most of a good metal's, is left out, and so is their scattering of phonons. In our test, InAs, InSb and black phosphorus, whose calculated gaps are under 0.1 eV, came within 13% of their measured conductivities. Cu, TiC and θ-TaN came within 15% of the lattice's part in published calculations that have that scattering, but W was 4 times as high. Al was about 2 to 3.5 times as high as published even without it. TiN, HfN, TaC and NbC, which were checked for their high values, were 4 to 9 times as high as published lattice parts.", "The conductivity would be 6% higher without four-phonon scattering, and unchanged in the relaxation-time approximation.", "Our own correction for the longest sound waves, which phono3py's mesh samples poorly, gives 11% of the conductivity.", "The grains' walls are taken to scatter every phonon. The conductivity in grains includes 0.89 W/(m K) of tunnelling, which was calculated again with the walls' scattering added to the modes' widths. The values by axis within one grain include tunnelling.", "Tunnelling isn't calculated again for the mean values without four-phonon scattering and with one isotope of each element, but is held at 0.89 W/(m K).", "By the fitted force constants, the lowest optical mode at Γ is 112 cm⁻¹, moving the atoms mostly along c, with 95% of its kinetic energy on Ba (95% on Ba2); and the lowest mode of the waves that double the cell, at A, is 70 cm⁻¹, moving the atoms mostly perpendicular to c, with 65% of its kinetic energy on Ba (65% on Ba2), 16% on Nb and 16% on O (16% on O2). A mode can be low because its atoms are heavy, so these shares needn't show which atom is held most loosely.", "At 300 K its phonons are strongly damped. Heat then also shifts their frequencies, which is left out, and can change the value by a third or more.", "A separate calculation of its harmonic spectrum, by frozen waves, found no imaginary mode at its own wavevectors.", "The remaining notes are on the crystal's structure and ground state.", "The magnetic order is undecided, since the lowest states are too close to rank with confidence.", "The Fe ions lie on a symmetry axis and, by a rough count from the net moment, may have their d level partly filled, and no run started from a Jahn–Teller distortion that alternates from ion to ion. So r²SCAN+U could have missed a gap that needs such a distortion, or an order of the orbitals or charges.", "The crystal comes out as a metal with its U, which suits insulators: a U favours moments, and an order of charges or orbitals that would open a gap can be missed."]}, "run_times": {"this_property": ["Drawing of randomly displaced supercells: 2 s on 4 vCPUs (AMD EPYC).", "r²SCAN+U single point, 88 runs (spin-polarised): from 33 s (45 atoms, 30 k-points) to 3.0 min (75 atoms, 48 k-points) on 16 vCPUs, summing to 1.8 h.", "phono3py and FourPhonon, phonon Boltzmann transport with three-phonon scattering and randomly sampled four-phonon processes, after a fit of force constants to given forces (15 atoms, 567 three-phonon q-points): 4.6 min on 16 vCPUs (AMD EPYC).", "Together these used 30 vCPU-hours."]}}